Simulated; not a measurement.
{"formula": "In5Se8", "space_group": "F-43m", "property": "Raman spectrum", "method": {"name": "harmonic modes at Γ, from force constants by displacements in r²SCAN+rVV10", "program": "The DFT code, with our own scripts for the modes and their symmetries", "known_error": "In our tests on 8 metals, half of 23 measured Raman lines were met within 2.1%, but three were 13 to 15% off."}, "notes": ["Only a few kinds of bond are examined in naming a mode's motion, so it may also stretch others.", "The lines' areas aren't calculated.", "Scattering by magnons is left out.", "The k-points can move a metal's low modes far: in our tests a denser mesh raised one by half in one metal, and made a large imaginary one real in another."], "caution": "Some of these results are doubtful; see the notes after them.", "structure": {"cell": {"a": 11.156}, "sites": [["In", "4a", 0, 0, 0], ["In", "16e", 0.3845, 0.3845, 0.3845], ["Se", "16e", 0.1346, 0.1346, 0.1346], ["Se", "16e", 0.6261, 0.6261, 0.6261]], "relaxed_in": "r²SCAN+rVV10", "starting_structure": "a calculated one from the Alexandria database"}, "values": {"lines_allowed_by_symmetry": 12, "strongest_line_cm-1": null, "strongest_line_percent_of_area": null, "strongest_line_efficiency_1e-9_per_cm_per_sr": null, "total_efficiency_1e-9_per_cm_per_sr": null, "lines": [{"frequency_cm-1": 61, "symmetry": "T2", "kinetic_energy_and_motion": "In 67%, Se 33%"}, {"frequency_cm-1": 63, "symmetry": "E", "kinetic_energy_and_motion": "In 71%, Se 29%"}, {"frequency_cm-1": 92, "symmetry": "T2", "kinetic_energy_and_motion": "Se 58%, In 42%"}, {"frequency_cm-1": 106, "symmetry": "E", "kinetic_energy_and_motion": "Se 93%"}, {"frequency_cm-1": 137, "symmetry": "A1", "kinetic_energy_and_motion": "In 67%, Se 33%"}, {"frequency_cm-1": 148, "symmetry": "T2", "kinetic_energy_and_motion": "Se 51%, In 49%; stretches In–Se"}, {"frequency_cm-1": 158, "symmetry": "T2", "kinetic_energy_and_motion": "Se 84%, In 16%"}, {"frequency_cm-1": 176, "symmetry": "E", "kinetic_energy_and_motion": "Se 78%, In 22%; stretches In–Se"}, {"frequency_cm-1": 179, "symmetry": "T2", "kinetic_energy_and_motion": "Se 54%, In 46%; stretches In–Se"}, {"frequency_cm-1": 195, "symmetry": "A1", "kinetic_energy_and_motion": "Se 73%, In 27%; stretches In–Se"}, {"frequency_cm-1": 197, "symmetry": "T2", "kinetic_energy_and_motion": "Se 67%, In 33%; stretches In–Se"}, {"frequency_cm-1": 217, "symmetry": "A1", "kinetic_energy_and_motion": "Se 94%; stretches In–Se"}], "optical_modes_by_where_symmetry_allows_them": {"Raman": "3A1 + 3E", "Raman and infrared": "6T2", "neither Raman nor infrared": "3T1"}}, "ground_state": {"method": "r²SCAN+rVV10", "program": "dft", "energy_above_hull_meV_per_atom": 62, "magnetic_order": "ferromagnetic", "kind_of_order_is_decided_in_this_method": false}, "notes_on_the_results": {"notes": ["The run for the vibrations, on its own k-mesh and smearing, lost the crystal's weak moments. The largest, on Se, went from 0.075 to 0.000 μB. So these frequencies aren't those of the crystal's own magnetic state, which may have others.", "In r²SCAN+rVV10 the crystal has no gap, so any laser would be in resonance.", "In its harmonic spectrum, by frozen waves, a mode at Γ or on the zone's boundary is too soft, beside the calculation's noise, to be sure of its frequency or that it's real.", "The remaining notes are on the crystal's structure and ground state.", "The magnetic order is undecided, since no order with opposed spins was tried. DFT often gives a metal weak moments that the real one lacks, so this one's may not be real."]}, "run_times": {"this_property": ["r²SCAN+rVV10 finite-difference Γ-point phonons with their ground state (13 atoms, 7×7×7 k-mesh, spin-polarised): 18 min on 16 vCPUs (Intel Xeon)."]}}